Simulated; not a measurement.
{"formula": "HgCd3Se4", "space_group": "P-43m", "property": "phonon spectrum", "method": {"name": "harmonic phonons by finite displacements in r²SCAN+rVV10", "program": "The DFT code for the forces and phonopy 4.13 for the interpolation, with our own scripts for the force constants and sums", "known_error": "In our tests of r²SCAN on insulators without moments, the highest optical frequency at Γ, without any longitudinal shift, was typically 1.3% from the measured one (91 crystals) and the entropy at 298 K 1.2% (62), with nine in ten within about 6 and 4%, but one soft polar mode was 30% too low."}, "notes": ["The force constants are from frozen waves at 4 distinct wavevectors, on a superlattice that is at least 12 Å across.", "The LO–TO splitting is from Born charges and ε∞ found by perturbation theory with r²SCAN.", "The optical frequencies at Γ are without the shift of the longitudinal modes.", "The sums over the modes are given whether or not the crystal survives to each temperature, and leave out anharmonicity and thermal expansion.", "An instability between the calculated wavevectors could be missed, as could a weak one to a uniform strain.", "The Debye temperature is that of a Debye spectrum with the same mean frequency, and can lie far from the usual one, which rests on the sound waves.", "The dispersion's lines are in the reciprocal axes of the conventional cell, and run from Γ up to the wave that doubles the primitive cell. A point with * is interpolated, which is least sure for the lowest branches, and can make a real mode imaginary. At ζ = 0 the longitudinal modes have their shift for that direction.", "The values leave out spin–orbit coupling.", "The remaining notes are on the crystal's structure and ground state.", "Without spin–orbit coupling, a narrow gap in r²SCAN+rVV10 of a compound of Sb, Te, Hg or Tl can be too wide as well as too narrow.", "With spin–orbit coupling a gap in r²SCAN+rVV10 is usually too narrow, so it needn't be nearer the real one than the gap without."], "structure": {"cell": {"a": 6.112}, "sites": [["Hg", "1a", 0, 0, 0], ["Cd", "3c", 0, 0.5, 0.5], ["Se", "4e", 0.2516, 0.2516, 0.2516]], "relaxed_in": "r²SCAN+rVV10", "starting_structure": "a calculated one from the Alexandria database"}, "values": {"has_imaginary_modes": false, "highest_frequency_cm-1": 199, "optical_frequencies_at_gamma_cm-1": [23, 23, 23, 38, 38, 38, 127, 127, 127, 157, 157, 157, 173, 176, 176, 181, 181, 181, 186, 186, 186], "highest_longitudinal_frequency_at_gamma_cm-1": 199, "frequencies_at_zone_boundary_cm-1": {"R": [22, 22, 22, 29, 29, 31, 31, 31, 109, 109, 109, 123, 157, 157, 157, 176, 176, 176, 176, 176, 186, 187, 187, 187], "X": [26, 26, 32, 36, 36, 47, 52, 52, 81, 88, 119, 119, 162, 162, 165, 168, 177, 177, 177, 185, 185, 194, 195, 196], "M": [26, 26, 34, 35, 36, 51, 51, 54, 100, 100, 102, 109, 157, 157, 176, 176, 176, 177, 178, 178, 180, 194, 194, 194]}, "dispersion_cm-1": {"(ζ, 0, 0)": {"ζ = 0": [0, 0, 0, 23, 23, 24, 38, 38, 38, 127, 127, 128, 157, 157, 173, 175, 176, 176, 181, 181, 186, 186, 186, 199], "ζ = 1/8*": [11, 11, 21, 25, 25, 27, 40, 40, 40, 125, 126, 126, 158, 158, 170, 174, 174, 181, 181, 181, 185, 185, 187, 199], "ζ = 1/4*": [20, 20, 28, 30, 30, 43, 45, 45, 45, 115, 123, 123, 159, 159, 167, 171, 175, 180, 180, 185, 185, 187, 191, 198], "ζ = 3/8*": [25, 25, 31, 34, 34, 46, 50, 50, 65, 102, 120, 120, 161, 161, 166, 169, 176, 178, 178, 185, 185, 192, 193, 197], "ζ = 1/2": [26, 26, 32, 36, 36, 47, 52, 52, 81, 88, 119, 119, 162, 162, 165, 168, 177, 177, 177, 185, 185, 194, 195, 196]}, "(ζ, ζ, 0)": {"ζ = 0": [0, 0, 0, 23, 23, 24, 38, 38, 38, 127, 127, 128, 157, 157, 173, 175, 176, 176, 181, 181, 186, 186, 186, 199], "ζ = 1/8*": [13, 19, 26, 26, 28, 34, 40, 41, 42, 122, 124, 125, 156, 158, 171, 174, 175, 178, 181, 183, 185, 187, 188, 198], "ζ = 1/4*": [21, 28, 31, 32, 41, 42, 48, 48, 62, 111, 115, 121, 156, 161, 170, 173, 175, 177, 182, 183, 183, 191, 193, 197], "ζ = 3/8*": [25, 29, 34, 35, 39, 50, 50, 52, 84, 102, 107, 115, 157, 159, 173, 174, 175, 177, 179, 180, 183, 193, 194, 195], "ζ = 1/2": [26, 26, 34, 35, 36, 51, 51, 54, 100, 100, 102, 109, 157, 157, 176, 176, 176, 177, 178, 178, 180, 194, 194, 194]}, "(ζ, ζ, ζ)": {"ζ = 0": [0, 0, 0, 23, 23, 24, 38, 38, 38, 127, 127, 128, 157, 157, 173, 175, 176, 176, 181, 181, 186, 186, 186, 199], "ζ = 1/8*": [16, 16, 28, 28, 28, 40, 44, 44, 44, 121, 121, 124, 157, 157, 171, 174, 174, 178, 182, 182, 184, 189, 189, 198], "ζ = 1/4*": [24, 24, 33, 33, 33, 40, 49, 49, 80, 111, 111, 118, 158, 158, 167, 175, 175, 179, 179, 181, 182, 192, 192, 196], "ζ = 3/8*": [24, 24, 28, 32, 32, 35, 40, 40, 103, 108, 108, 119, 158, 158, 160, 176, 176, 177, 177, 178, 185, 190, 190, 191], "ζ = 1/2": [22, 22, 22, 29, 29, 31, 31, 31, 109, 109, 109, 123, 157, 157, 157, 176, 176, 176, 176, 176, 186, 187, 187, 187]}}, "density_of_states": {"bin_width_cm-1": 10, "percent_of_modes": [0, 1, 9, 11, 10, 3, 1, 1, 1, 2, 4, 6, 2, 0, 0, 7, 5, 17, 10, 11]}, "mean_frequency_cm-1": 118, "mean_frequency_by_element_cm-1": {"Hg": 58, "Cd": 99, "Se": 148}, "debye_temperature_of_the_mean_frequency_K": 227, "widest_gap_cm-1": 28, "branch_groups": [{"branches": 12, "range_cm-1": [0, 128], "kinetic_energy_percent": {"Cd": 53, "Se": 24, "Hg": 23}}, {"branches": 12, "range_cm-1": [156, 199], "kinetic_energy_percent": {"Se": 76, "Cd": 22}}], "zero_point_energy_meV_per_atom": 22.0, "vibrational_free_energy_meV_per_atom": {"50 K": 20, "100 K": 12, "200 K": -18, "298 K": -60, "600 K": -230, "1000 K": -517}, "vibrational_entropy_J_per_K_mol_atoms": {"50 K": 10.1, "100 K": 20.8, "200 K": 35.6, "298 K": 45.1, "600 K": 62.2, "1000 K": 74.9}, "isochoric_heat_capacity_J_per_K_mol_atoms": {"50 K": 11.7, "100 K": 19.0, "200 K": 23.1, "298 K": 24.1, "600 K": 24.7, "1000 K": 24.9}, "isochoric_specific_heat_at_298_K_J_per_g_K": 0.226, "mean_on_site_force_constant_N_per_m": {"Hg": 68, "Cd": 88, "Se": 116}, "rms_displacement_along_one_axis_at_298_K_Å": {"Hg": 0.185, "Cd": 0.153, "Se": 0.134}, "rms_displacement_along_one_axis_at_0_K_Å": {"Hg": 0.048, "Cd": 0.049, "Se": 0.046}}, "ground_state": {"method": "r²SCAN+rVV10", "program": "dft", "energy_above_hull_meV_per_atom": 9, "magnetic_order": "none"}, "notes_on_the_results": {"notes": ["The zone's boundary is listed only where a wave doubles the cell. The softest mode there has 64% of its kinetic energy on Hg, 22% on Se and 14% on Cd. Hg moves furthest."]}, "run_times": {"this_property": ["r²SCAN+rVV10 single point (8 atoms, 256 k-points): 13 s on 4 vCPUs (AMD EPYC).", "r²SCAN+rVV10 single point, 14 runs: from 20 s (8 atoms, 256 k-points) to 52 s (16 atoms, 128 k-points) on 16 vCPUs (AMD EPYC), summing to 8.3 min.", "r²SCAN DFPT permittivity and Born charges with their ground state (8 atoms, 256 k-points, further k-points of its own for the field's response): 45 s on 16 vCPUs (Intel Xeon).", "phonopy, phonon spectrum and thermal properties from given force constants (8 atoms): 1 s on 4 vCPUs (AMD EPYC).", "phonopy, phonon density of states from given force constants (8 atoms): 2 s on 4 vCPUs (AMD EPYC).", "phonopy, phonon dispersion from given force constants (8 atoms): 1 s on 4 vCPUs (AMD EPYC).", "Together these used 2.4 vCPU-hours."]}}